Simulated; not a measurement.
{"formula": "IrPt3", "space_group": "P4/nmm", "property": "relaxed structure and formation energy", "method": {"name": "r²SCAN", "program": "dft", "known_error": "On alloys and other crystals with few anions or none in our tests, it missed measured formation enthalpies by 0.05 eV per atom and volumes by 1.5% on average. Its competing phases and elements may have used any of our builds. Put on one zero, their energies agreed within 0.13 meV per atom in nine of ten, but about one magnetic run in fifty ended in another state."}, "notes": ["A learned potential took the relaxation's first steps, and DFT finished it. No distortion of lower symmetry was looked for, except any that an order of spins or orbitals brings, so the crystal may be unstable against one.", "The values with spin–orbit coupling rest on a further run, with no atom moved. All the others leave it out.", "The hull is built from a list of measured and predicted phases of these elements, in the same method. Most of those were relaxed by a learned potential and then loosely by DFT, which in a few left the potential's cell as it was.", "In our tests the cohesive energies of 22 transition metals missed by 0.4 eV per atom on average, and a compound carries its elements' errors in proportion.", "The states at the Fermi level are averaged over about 0.1 eV.", "A label such as Pt1 counts that element's sites, in the structure's order.", "The formation energy is relative to fcc Ir and fcc Pt."], "values": {"formation_energy_eV_per_atom": 0.01, "energy_above_hull_meV_per_atom": 10, "cohesive_energy_eV_per_atom": 6.03, "band_gap_eV": 0.0, "states_at_fermi_level_per_eV_per_atom": 1.44, "unenhanced_sommerfeld_coefficient_mJ_per_K2_per_mol_of_atoms": 3.4, "density_g_per_cm3": 21.49, "volume_Å3_per_atom": 15.02, "magnetic_order": "none", "formation_energy_with_spin_orbit_eV_per_atom": 0.016, "band_gap_with_spin_orbit_eV": 0.0, "states_at_fermi_level_with_spin_orbit_per_eV_per_atom": 1.35, "dimensions_of_bonding": 3, "is_polar": false, "nearest_neighbours_Å": {"Ir–Ir": 2.66, "Pt–Pt": 2.76}, "neighbours": {"Ir": "8 Ir (4 at 2.66 and 4 at 2.76 Å) and 4 Pt at 2.76 Å [cuboctahedron]", "Pt1": "12 Pt (4 at 2.76, 4 at 2.80 and 4 at 2.82 Å) [cuboctahedron]", "Pt2": "12 Pt (4 at 2.76, 4 at 2.79 and 4 at 2.80 Å) [cuboctahedron]", "Pt3": "8 Pt (4 at 2.76 and 4 at 2.82 Å) and 4 Ir at 2.76 Å [cuboctahedron]"}, "lowest_mixture_of_other_formulas": [{"formula": "Pt", "share_of_atoms": 0.75}, {"formula": "Ir", "share_of_atoms": 0.25}], "energy_above_that_mixture_meV_per_atom": 10}, "structure": {"origin_choice": 2, "cell": {"a": 2.757, "c": 15.803}, "sites": [["Ir", "2c", 0.25, 0.25, 0.0573], ["Pt", "2c", 0.25, 0.25, 0.3098], ["Pt", "2c", 0.25, 0.25, 0.5631], ["Pt", "2c", 0.25, 0.25, 0.8188]], "relaxed_in": "r²SCAN", "before_relaxation": {"source": "a calculated one from the Alexandria database", "space_group": "P4/nmm", "origin_choice": 2, "cell": {"a": 2.773, "c": 16.007}, "sites": [["Ir", "2c", 0.25, 0.25, 0.0572], ["Pt", "2c", 0.25, 0.25, 0.3095], ["Pt", "2c", 0.25, 0.25, 0.5631], ["Pt", "2c", 0.25, 0.25, 0.8192]]}}, "notes_on_the_results": {"notes": ["Learned potentials relaxed some other structures of this formula and put them higher, and DFT didn't calculate them, so one may still be lower. The nearest are in space groups R-3m, I4/mmm and Pm-3m, and are estimated to lie about 25, 65 and 85 meV per atom higher.", "The relaxed crystal is itself among the listed phases, one from Alexandria.", "No lower state came from starting with parallel or opposed spins."]}, "run_times": {"relaxation_and_ground_state": ["The learned potential PET-MAD, first guess at the structure, which DFT may not use (8 atoms): 10 s on 4 vCPUs (AMD EPYC).", "r²SCAN single point, 20 runs: from 7 s (8 atoms, 324 k-points, light settings) to 39 s (16 atoms, 162 k-points, spin-polarised, light settings) on 4 vCPUs (AMD EPYC), summing to 6.2 min.", "r²SCAN single point, 4 runs (16 atoms, spin-polarised): from 11 s (196 k-points, light settings) to 25 s (200 k-points, light settings) on 16 vCPUs, summing to 78 s.", "r²SCAN relaxation (8 atoms, 392 k-points, 5 steps): 18 s on 4 vCPUs (AMD EPYC).", "r²SCAN single point with band energies (8 atoms, 392 k-points, bands at 198 k-points): 25 s on 4 vCPUs (AMD EPYC).", "r²SCAN single point with density of states (8 atoms, 162 k-points, 1,296-point k-mesh for the density of states): 19 s on 4 vCPUs (AMD EPYC).", "r²SCAN+SOC single point with density of states (8 atoms, 162 k-points, 1,296-point k-mesh for the density of states): 18 s on 16 vCPUs (AMD EPYC).", "Together these used 55 vCPU-minutes."]}}